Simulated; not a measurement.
{"formula": "Ca12Al14O33", "space_group": "I-4", "property": "effective masses", "method": {"name": "r²SCAN without spin–orbit coupling or phonons, as the bare bands' conductivity masses, averaged over each edge's carriers at 300 K", "program": "The DFT code and BoltzTraP2 26.3.1", "known_error": "We have no test on bands as narrow as its holes', whose masses depend strongly on the functional, and whose real carriers often hop as small polarons, while in our tests the electrons' masses of 12 semiconductors were 8% off HSE06's."}, "notes": ["A carrier's mass is the harmonic mean over directions.", "The distance to the next band is the least at one k-point, among the states within 0.1 eV of the edge.", "A density-of-states mass gives the effective density of states at 300 K, and can lie under the conductivity mass where a band isn't parabolic.", "Values are capped at 50 mₑ. A heavier mass is only rough, and the interpolation's noise can make it far too light.", "The remaining notes are on the crystal's structure and ground state.", "The gap in r²SCAN is typically 20 to 30% too narrow, by our tests."], "structure": {"cell": {"a": 12.002, "c": 11.903}, "sites": [["Ca", "4e", 0, 0, 0.3213], ["Ca", "4f", 0, 0.5, 0.5144], ["Ca", "8g", 0.1113, 0.2468, 0.1227], ["Ca", "8g", 0.1353, 0.7543, 0.6232], ["Al", "2a", 0, 0, 0], ["Al", "2c", 0, 0.5, 0.25], ["Al", "8g", 0.0165, 0.7691, 0.8566], ["Al", "8g", 0.0182, 0.7304, 0.3925], ["Al", "8g", 0.1259, 0.2504, 0.6256], ["O", "2b", 0, 0, 0.5], ["O", "8g", 0.0353, 0.192, 0.7232], ["O", "8g", 0.0373, 0.308, 0.5249], ["O", "8g", 0.058, 0.5972, 0.3411], ["O", "8g", 0.0593, 0.8932, 0.9207], ["O", "8g", 0.0675, 0.3181, 0.9364], ["O", "8g", 0.0691, 0.1938, 0.3068], ["O", "8g", 0.1473, 0.7114, 0.816], ["O", "8g", 0.1534, 0.7797, 0.4273]], "relaxed_in": "r²SCAN", "starting_structure": "a calculated one from the Materials Project"}, "values": {"electron_mass_mₑ": 0.55, "electron_masses_by_direction_mₑ": {"in the ab plane": 0.54, "along c": 0.56}, "electron_density_of_states_mass_mₑ": 0.54, "effective_density_of_conduction_states_at_300_K_per_cm3": 9.9e+18, "conduction_bottom_at": "Γ", "distance_to_the_next_conduction_band_eV": 1.24, "hole_mass_mₑ": "over 50", "hole_masses_by_direction_mₑ": {"in the ab plane": "over 50", "along c": "over 50"}, "hole_density_of_states_mass_mₑ": 26, "effective_density_of_valence_states_at_300_K_per_cm3": 3.3e+21, "valence_top_at": "Γ", "distance_to_the_next_valence_band_eV": 0.0}, "ground_state": {"method": "r²SCAN", "program": "dft", "energy_above_hull_meV_per_atom": 17, "magnetic_order": "none"}, "notes_on_the_results": {"notes": ["Holes, whose edge lies at Γ: 350 mₑ in the ab plane and 720 along c, with a harmonic mean of 420. Their density-of-states mass, with all bands and valleys, is 26.0 mₑ. Two bands meet at the edge.", "The remaining notes are on the crystal's structure and ground state.", "The crystal's relaxation began in space group P1 with 59 atoms in the primitive cell, and ended within 0.03 Å of the higher symmetry of space group I-4."]}, "run_times": {"this_property": ["r²SCAN single point with band energies, 5 runs (59 atoms, 18 k-points): from 64 s (bands at 36 k-points) to 4.7 min (bands at 320 k-points) on 16 vCPUs (AMD EPYC), summing to 16 min.", "BoltzTraP2, band interpolation and Boltzmann transport (59 atoms, 4 bands, 455 irreducible k-points): 4 s on 4 vCPUs (AMD EPYC).", "Together these used 4.2 vCPU-hours."]}}